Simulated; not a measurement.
{"series": "Ta(CH2)(CH3)2Cl2*, on the clean faces of conductors", "what_changes": "the face", "about": "These values are gathered from the members' own records, and the series may have further members that aren't given here. A pair of members is compared in the methods that have both. The methods disagree on it if two put it in opposite orders, each by more than any stated margin, and it's otherwise too close to tell if one is within that margin. Signs are counted likewise. A percentage is null where the mean size is within the margin. Agreement between methods doesn't show that they're right.", "quantities": [{"quantity": "the energy of Ta(solid) + 3 CH4(g) + 2 HCl(g) → Ta(CH2)(CH3)2Cl2* + 3 H2(g), in eV", "methods_and_checks": ["Plane-wave PAW DFT. rev-vdW-DF2 made the structures and vibrations, from starts that learned potentials proposed, and r²SCAN+rVV10, optB88-vdW and RPBE are single points on those structures. optB88-vdW is close kin to rev-vdW-DF2, so their agreement shows little, and RPBE has no dispersion, so it binds large fragments too weakly. A star marks what is adsorbed. Each fragment is alone in its cell on a clean face, where a film that grows is crowded and rough. Energies are electronic, with no zero-point energy unless they say so. Against 9 binding energies of H, O and small molecules on Ru, Rh and Ir, derived from measurements, the mean absolute error was 0.33 eV (29% of the mean size) in rev-vdW-DF2, 0.49 (43%) in r²SCAN+rVV10, 0.33 (29%) in optB88-vdW and 0.29 (25%) in RPBE. In rev-vdW-DF2, all of them were too strong. RPBE's error is mostly that of NH₃ and two alkanes, which it binds too weakly or not at all. In rev-vdW-DF2, 7 differences between them of over 0.2 eV (0.61 on average) were 25% off, and 100% had the right sign. So rev-vdW-DF2 missed our pass mark (0.2 eV and 25%, with differences under 50% off and 85% right in sign). Trends between faces are barely tested. No measured case had a halogen, a precursor or a large ligand, or was on Mo or a compound. In all 26 whole reactions that were checked against tabulated enthalpies (of metal halides, carbonyls and RuO₄), all four methods put the way from the gaseous precursor to the film too far uphill, by a mean 1.6 to 1.9 eV a molecule (47% to 57% of the mean size). Their spread doesn't show this error, and how it's shared among the steps is unknown."], "members": [{"member": "Al₃Ta(110)", "rev-vdW-DF2": -0.46, "r²SCAN+rVV10": -0.6, "optB88-vdW": -0.74, "RPBE": 1.14}, {"member": "TaSi₂(10-12)", "rev-vdW-DF2": -0.59, "r²SCAN+rVV10": -0.79, "optB88-vdW": -0.62, "RPBE": 1.34}, {"member": "ε-TaN(10-11)", "rev-vdW-DF2": -2.82, "r²SCAN+rVV10": -3.32, "optB88-vdW": -3.16, "RPBE": -0.66}], "agreement": {"margin": 0.05, "all methods but RPBE": {"on_each_member's_sign": {"agree": 3, "disagree": 0}, "on_each_pair's_order": {"agree": 2, "disagree": 1}}, "all methods": {"on_each_member's_sign": {"agree": 1, "disagree": 2}, "on_each_pair's_order": {"agree": 2, "disagree": 1}}, "r²SCAN+rVV10 against rev-vdW-DF2": {"on_each_member's_sign": {"agree": 3, "disagree": 0}, "on_each_pair's_order": {"agree": 3, "disagree": 0}, "mean_difference": -0.28, "mean_absolute_difference_as_percent_of_the_mean_size": 21.7, "mean_absolute_difference_in_changes_between_members_as_percent_of_their_mean_size": 15.3}, "optB88-vdW against rev-vdW-DF2": {"on_each_member's_sign": {"agree": 3, "disagree": 0}, "on_each_pair's_order": {"agree": 2, "disagree": 1}, "mean_difference": -0.217, "mean_absolute_difference_as_percent_of_the_mean_size": 16.8, "mean_absolute_difference_in_changes_between_members_as_percent_of_their_mean_size": 13.1}, "RPBE against rev-vdW-DF2": {"on_each_member's_sign": {"agree": 1, "disagree": 2}, "on_each_pair's_order": {"agree": 2, "disagree": 1}, "mean_difference": 1.9, "mean_absolute_difference_as_percent_of_the_mean_size": 147.0, "mean_absolute_difference_in_changes_between_members_as_percent_of_their_mean_size": 23.7}}}]}